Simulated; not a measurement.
{"formula": "Cu3FeS4", "space_group": "P-43m", "property": "lattice thermal conductivity", "of": {"temperature_K": 300}, "method": {"name": "the phonons' Boltzmann equation with three-phonon, four-phonon and isotope scattering but none by electrons or spins, and wave-like tunnelling between branches, on forces from r²SCAN", "program": "The DFT code, phono3py 4.13 and FourPhonon 1.3, with our own scripts for the force constants", "known_error": "In our test on six metals, against the lattice's part in published calculations that have the electrons' scattering, three came within 15% and three were about 2 to 4 times too high, and four carbides and nitrides that we checked for their high values were 4 to 9 times too high."}, "notes": ["The crystal is taken as perfectly ordered, and any mixing of its elements on one kind of site, as in a solid solution, would usually lower the conductivity, and greatly if their masses differ widely.", "The conductivity is a mean over directions, for the perfect lattice as it is at 0 K, whether or not that survives to this temperature.", "The force constants were fitted to the forces in 78 randomly displaced supercells, without the long-range forces of Born charges, which need a gap.", "The forces are those of the ferromagnetic state that was calculated, at 0 K. Heat that the spins carry is left out, and so is their scattering of phonons. That scattering would lower the lattice's part, above all where the spins are disordered.", "In r²SCAN the crystal has no gap, or one of under 0.1 eV. Heat that electrons carry, which is most of a good metal's, is left out, and so is their scattering of phonons. In our test, InAs, InSb and black phosphorus, whose calculated gaps are under 0.1 eV, came within 13% of their measured conductivities. Cu, TiC and θ-TaN came within 15% of the lattice's part in published calculations that have that scattering, but W was 4 times as high. Al was about 2 to 3.5 times as high as published even without it. TiN, HfN, TaC and NbC, which were checked for their high values, were 4 to 9 times as high as published lattice parts.", "The strongest bonds set the cubic forces' share, which says little of a loosely held atom.", "The carriers' medians are weighted by the heat that each mode carries, and that of the free path needn't be the product of the other two. These medians follow whichever modes still carry the heat, so more scattering can raise them.", "Branches are counted from the lowest at each wavevector.", "The phonons' mesh has 1,331 wavevectors, and a listed mode's share of the heat is that of all its equivalent wavevectors together. The modes nearest Γ also stand for the longer waves that the mesh misses, so their shares, and those of the lowest frequencies, depend on the mesh. The four-phonon rates are sampled at random, so the lifetime and share of a mode that is scattered mostly that way can be far off.", "Tunnelling between branches is in the conductivity, and is left out of the shares of the heat and of the medians.", "The grains' walls are taken to scatter every phonon.", "The heat capacity and the diffusivity too are the vibrations' alone.", "The supercells' electrons are smeared by 0.2 eV, which weakens any anomaly that comes from the Fermi surface.", "Wavevectors q are in the reciprocal axes of the conventional cell.", "The remaining notes are on the crystal's structure and ground state.", "Without a U, r²SCAN can turn an insulating sulfide or selenide with moments into a metal, as r²SCAN did GaV₄S₈ in our tests, though most such metals had no gap in HSE06 either.", "r²SCAN can give a metal moments that are too large, or that the real one lacks, and can choose the wrong order."], "caution": "Some of these results are doubtful; see the notes after them.", "structure": {"cell": {"a": 5.327}, "sites": [["Cu", "3c", 0, 0.5, 0.5], ["Fe", "1b", 0.5, 0.5, 0.5], ["S", "4e", 0.2588, 0.2588, 0.2588]], "relaxed_in": "r²SCAN", "starting_structure": "a calculated one from the Alexandria database"}, "values": {"conductivity_W_per_m_K": 9.7, "isotopically_pure_conductivity_W_per_m_K": 9.9, "conductivity_in_100_nm_grains_W_per_m_K": 4.4, "frequency_below_which_heat_is_carried_in_100_nm_grains_cm-1": {"50%": 51, "90%": 85}, "percent_of_heat_by_the_lowest_three_branches_in_100_nm_grains": 88, "lattice_thermal_diffusivity_mm2_per_s": 4.9, "isochoric_heat_capacity_MJ_per_m3_K": 1.99, "heat_carriers": {"median_free_path_nm": 120, "median_speed_km_per_s": 2.1, "median_lifetime_ps": 61, "percent_of_heat_capacity_that_carries_half_the_heat": 1.0}, "frequency_below_which_heat_is_carried_cm-1": {"50%": 45, "90%": 70}, "percent_of_heat_by_frequency_cm-1": {"0 to 20": 6, "20 to 30": 12, "30 to 40": 24, "40 to 50": 15, "50 to 60": 25, "60 to 70": 8, "70 to 80": 4, "80 to 90": 1, "over 90": 4}, "percent_of_heat_by_branch": {"1": 31, "2": 29, "3": 34, "4": 1, "5": 1, "6": 1, "7 to 24": 2}, "modes_that_carry_the_most_heat": [{"branch": 3, "at": "q = (1/11, 1/11, 0)", "equivalent_wavevectors": 12, "frequency_cm-1": 33, "speed_km_per_s": 3.9, "lifetime_ps": 100, "percent_of_heat": 6.1}, {"branch": 3, "at": "q = (2/11, 1/11, 0)", "equivalent_wavevectors": 24, "frequency_cm-1": 51, "speed_km_per_s": 3.6, "lifetime_ps": 66, "percent_of_heat": 5.3}, {"branch": 3, "at": "q = (2/11, 1/11, 1/11)", "equivalent_wavevectors": 24, "frequency_cm-1": 55, "speed_km_per_s": 3.4, "lifetime_ps": 66, "percent_of_heat": 4.7}, {"branch": 3, "at": "q = (1/11, 0, 0)", "equivalent_wavevectors": 6, "frequency_cm-1": 25, "speed_km_per_s": 4.3, "lifetime_ps": 100, "percent_of_heat": 4.4}, {"branch": 3, "at": "q = (1/11, 1/11, 1/11)", "equivalent_wavevectors": 8, "frequency_cm-1": 39, "speed_km_per_s": 3.8, "lifetime_ps": 120, "percent_of_heat": 4.0}, {"branch": 2, "at": "q = (1/11, 1/11, 0)", "equivalent_wavevectors": 12, "frequency_cm-1": 21, "speed_km_per_s": 2.5, "lifetime_ps": 91, "percent_of_heat": 2.3}, {"branch": 1, "at": "q = (1/11, 0, 0)", "equivalent_wavevectors": 6, "frequency_cm-1": 12, "speed_km_per_s": 2.1, "lifetime_ps": 200, "percent_of_heat": 2.2}, {"branch": 2, "at": "q = (1/11, 0, 0)", "equivalent_wavevectors": 6, "frequency_cm-1": 12, "speed_km_per_s": 2.1, "lifetime_ps": 200, "percent_of_heat": 2.2}], "heat_capacity_weighted_anharmonic_linewidth_percent_of_frequency": 1.6, "cubic_forces_at_classical_thermal_displacements_percent_of_harmonic": 24, "four_phonon_percent_of_heat_carrying_phonons_scattering": 25, "tunnelling_percent_of_conductivity": 1}, "ground_state": {"method": "r²SCAN", "program": "dft", "energy_above_hull_meV_per_atom": 49, "magnetic_order": "ferromagnetic"}, "notes_on_the_results": {"notes": ["Its phonons live so long that scattering by electrons, which is left out, may well dominate. So the conductivity may be several times too high, and fall too fast with temperature.", "The conductivity would be 39% higher without four-phonon scattering, and unchanged in the relaxation-time approximation.", "Our own correction for the longest sound waves, which phono3py's mesh samples poorly, gives 10% of the conductivity.", "By the fitted force constants, the lowest optical mode at Γ is 85 cm⁻¹, with 85% of its kinetic energy on Cu and 15% on S; and the lowest mode of the waves that double the cell, at M, is 46 cm⁻¹, with 73% of its kinetic energy on Cu and 27% on S. A mode can be low because its atoms are heavy, so these shares needn't show which atom is held most loosely.", "A separate calculation of its harmonic spectrum, by frozen waves, found no imaginary mode at its own wavevectors.", "The remaining notes are on the crystal's structure and ground state.", "Another structure of this formula, one from the Materials Project in space group I-42m, lies 44 meV per atom below the crystal.", "The Fe ions lie on a symmetry axis and, by a rough count from the net moment, may have their d level partly filled. Uniform strains that split it led to no clearly lower state, but no run started from a Jahn–Teller distortion that alternates from ion to ion. So r²SCAN could have missed a gap that needs such a distortion, or an order of the orbitals or charges."]}, "run_times": {"this_property": ["Drawing of randomly displaced supercells: 1 s on 4 vCPUs (AMD EPYC).", "r²SCAN single point, 82 runs (spin-polarised): from 13 s (24 atoms, 40 k-points) to 2.3 min (40 atoms, 40 k-points) on 16 vCPUs, summing to 63 min.", "phono3py and FourPhonon, phonon Boltzmann transport with three-phonon scattering and randomly sampled four-phonon processes, after a fit of force constants to given forces (8 atoms, 1,331 three-phonon q-points): 43 s on 16 vCPUs (AMD EPYC).", "Together these used 17 vCPU-hours."]}}